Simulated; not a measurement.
{"formula": "Y0.2Sc1.8Si2O7", "space_group": "C2/m", "property": "random alloy", "of": {"alloy": "(Y1-xScx)2Si2O7", "x": 0.9}, "method": {"name": "r²SCAN on a special quasirandom cell of 110 atoms, at 0 K and without the entropy of mixing; the gap is HSE06's without spin–orbit coupling, self-consistent on one k-point, plus what a dense mesh adds in the end members, and with degenerate band edges averaged", "program": "The DFT code, and icet 4.0 for the arrangement"}, "notes": ["In our tests two codes' mixing energies differed by up to 1.3 meV per atom, which here would be 0.08 eV in the interaction parameter.", "The cell holds only 2 Y atoms, so it is a rough stand-in for a random alloy.", "The distances are means over each shared site's 6 nearest atoms in the structure that is given, and leave out any bond that the cell has formed since.", "Our list of phases has no other structure of this formula, so none was compared.", "Coordinates of k are in the reciprocal axes of the conventional cell."], "caution": "Some of these results are doubtful; see the notes after them.", "values": {"band_gap_eV": 6.39, "band_gap_with_spin_orbit_eV": 6.39, "gap_type": "indirect", "valence_top_at": "Γ", "conduction_bottom_at": "zone-boundary point k = (0, 1, 0)", "least_direct_gap_eV": 6.6, "bowing_at_this_x_eV": null, "end_members_gaps_in_this_structure_eV": {"Y2Si2O7": 6.6, "Sc2Si2O7": 6.39}, "mixing_energy_meV_per_atom": 2.3, "interaction_parameter_eV_per_shared_site": 0.139, "formation_energy_eV_per_atom": -3.445, "density_g_per_cm3": 3.46, "volume_Å3_per_atom": 11.63, "volume_above_vegards_law_percent": -0.2, "mean_lengths_of_the_given_structures_bonds_Å": {"Y–O": 2.25, "Sc–O": 2.13}}, "structure": {"cell": {"a": 6.554, "b": 8.533, "c": 4.688, "beta": 102.59}, "sites": [[{"Y": 0.1, "Sc": 0.9}, "4g", 0, 0.3089, 0], ["Si", "4i", 0.2232, 0, 0.4093], ["O", "2c", 0, 0, 0.5], ["O", "4i", 0.3916, 0, 0.7205], ["O", "8j", 0.2362, 0.1567, 0.2149]], "relaxed_in": "r²SCAN", "starting_structure": "one between the relaxed Y2Si2O7 and Sc2Si2O7, both begun in the structure of Y2Si2O7, which is a measured one from the Crystallography Open Database"}, "ground_state": {"method": "r²SCAN", "program": "dft", "energy_above_hull_meV_per_atom": 2}, "notes_on_the_results": {"notes": ["The cell didn't keep the structure that is given, since the atoms of one kind of site moved 0.09 Å together, so its values are those of a distorted form.", "The bowing has no value, since the cell left the end members' symmetry. Taken as they stand, the gaps would give 0.70 eV.", "That figure is of the gap from Γ to zone-boundary point k = (0, 1, 0), which is 7.03 eV in Y2Si2O7 and 6.39 in Sc2Si2O7.", "The structure is the supercell's average, in Y2Si2O7's symmetry, and the atoms lie up to 0.27 Å from its sites. A learned potential took the relaxation's first steps, and DFT finished it.", "The formation energy is relative to hcp Sc (ferromagnetic in r²SCAN, unlike the real metal; the moments lower it by about 40 meV per atom), hcp Y (ferromagnetic in r²SCAN, unlike the real metal; the moments lower it by about 40 meV per atom), diamond Si and O₂ molecules."], "on_the_method": {"known_error": "In our tests on 19 crystals other than halides to which it gave over 6 eV, HSE06 missed the measured gap, mostly an edge of absorption, by 0.65 eV on average, and was usually too narrow."}}, "run_times": {"this_property": ["r²SCAN single point, 6 runs (11 atoms): from 7 s (80 k-points) to 16 s (288 k-points) on 4 vCPUs (AMD EPYC), summing to 65 s.", "r²SCAN relaxation, 2 runs (11 atoms, 4 steps): 5 s (75 k-points) and 13 s (80 k-points) on 4 vCPUs (AMD EPYC).", "r²SCAN relaxation (110 atoms, 2×2×2 k-mesh, 4 steps): 62 s on 16 vCPUs (AMD EPYC).", "r²SCAN single point with band energies, 3 runs: from 4 s (11 atoms, 75 k-points, bands at 129 k-points) to 16 s (110 atoms, 1 k-point, bands at 5 k-points) on 16 vCPUs (AMD EPYC), summing to 27 s.", "r²SCAN single point with band energies, 4 runs (11 atoms): from 5 s (75 k-points, bands at 5 k-points) to 7 s (80 k-points, bands at 11 k-points) on 4 vCPUs (AMD EPYC), summing to 22 s.", "The learned potential PET-MAD, first guess at the structure, which DFT may not use (11 atoms): 12 s on 4 vCPUs (AMD EPYC).", "The learned potential PET-MAD, relaxations of the shaken end members, with the choice of their supercell (110 atoms): 77 s on 4 vCPUs (AMD EPYC).", "HSE06 single point with band energies, 4 runs (11 atoms, bands at 4 k-points): from 12 s (36 k-points) to 19 s (10 k-points) on 16 vCPUs (AMD EPYC), summing to 58 s.", "icet and the learned potential PET-MAD, search for a special quasirandom structure, and its relaxation to start DFT from (110 atoms): 91 s on 4 vCPUs (AMD EPYC).", "r²SCAN+SOC single point with band energies, 2 runs (11 atoms, 10 k-points, bands at 4 k-points): 8 s each on 4 vCPUs (AMD EPYC).", "HSE06 single point with unfolded bands (110 atoms, 1 k-point, bands at 4 k-points): 15 min on 16 vCPUs (AMD EPYC).", "Together these used 5.0 vCPU-hours.", "Its runs, timed or not, include those on its pure end members."]}}